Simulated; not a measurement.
{"formula": "Zr4NiN2", "space_group": "Cmcm", "property": "surface energy and work function", "of": {"face": "(0 0 1)", "terminations": ["ZrNi, with Zr at 1.62 Å beneath it as cut", "Zr, with N at 0.59 Å beneath it as cut"]}, "method": {"name": "r²SCAN on a slab", "program": "dft", "known_error": "In our r²SCAN tests, work functions were 0.2 eV too low on average and up to 0.7 (37 faces of 16 crystals), and five elements' mean surface energies within 21% of measurement; compounds' are untested."}, "notes": ["The slab has no spin, so any moment that Ni would take up at the face is left out.", "The surface stress is rough: in our test on one face of a metal, it went from 0.8 to 1.9 N/m with the mesh and the thickness.", "The cut breaks 27.6 Zr–Zr (3.19 to 3.42 Å), 16.6 Zr–Ni (2.67 to 3.17 Å) and 5.5 Zr–N (2.33 Å) bonds per nm², for the two new faces together.", "The slab's two sides differ, so its energy and stress are their means, and any pair of numbers is in the order of the terminations.", "The slab is bare and stoichiometric. A learned potential (PET-OMat) chose its cut and starting positions, from which r²SCAN relaxed it, with its middle held. A reconstruction may have been missed, and no other thickness was tried."], "values": {"mean_surface_energy_J_per_m2": 2.3, "work_function_eV": [3.93, 3.33], "mean_tensile_surface_stress_averaged_over_directions_N_per_m": 2.4, "outer_atoms_move_out_from_slab_middle_A": [{"Zr": -0.15, "Ni": -0.15}, {"Zr": -0.05}]}, "structure": {"cell": {"a": 3.296, "b": 10.975, "c": 11.65}, "sites": [["Zr", "4a", 0, 0, 0], ["Zr", "4c", 0, 0.4336, 0.25], ["Zr", "8f", 0, 0.2663, 0.6106], ["Ni", "4c", 0, 0.1131, 0.25], ["N", "8f", 0, 0.3659, 0.0604]], "relaxed_in": "r²SCAN", "starting_structure": "a calculated one from the Alexandria database", "slab": {"atoms": 14, "thickness_A": 11.6, "surface_cell": {"a": 3.3, "b": 5.73, "gamma": 73.3}}}, "ground_state": {"method": "r²SCAN", "program": "dft", "energy_above_hull_meV_per_atom": 2, "magnetic_order": "none"}, "run_times": {"this_property": ["The learned potential PET-OMat, first guess at the structure, which DFT may not use (14 atoms): 7 s on 4 vCPUs (AMD EPYC).", "The learned potential PET-OMat, screening and relaxations of candidate slabs, 3 runs (at most 112 atoms): from 34 s (1 face) to 4.5 min (14 faces) on 16 vCPUs, summing to 6.1 min.", "r²SCAN relaxation in a fixed cell, 3 runs (cell with vacuum): from 48 s (14 atoms, 121 k-points, 6 steps) to 4.2 min (98 atoms, 16 k-points, 6 steps) on 16 vCPUs (Intel Xeon), summing to 7.6 min.", "r²SCAN single point, 6 runs: from 37 s (14 atoms, 1,020 k-points) to 3.2 min (98 atoms, 25 k-points, cell with vacuum) on 16 vCPUs (Intel Xeon), summing to 9.3 min.", "Together these used 6.2 vCPU-hours.", "These runs were for 3 cuts of its faces together."]}}